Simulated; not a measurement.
{"film": "amorphous In–Si oxide (In:Si = 14:1)", "defect": "one added H", "series": "Added H atoms in amorphous In–Si oxide (In:Si = 14:1), from site to site", "method": "Plane-wave PAW DFT in our DFT code, at the one k-point (¼, ¼, ¼) and at the film's own fixed lattice. r²SCAN found the structures, with the middle of a smooth cutoff at 330 eV in the searches and then at 540 eV. HSE06, DD-PBE0 and HISS are single points at those structures, at 510 eV. DD-PBE0 has 1/ε∞ = 0.252 of exact exchange, by the film's calculated ε∞, and HISS is a double range-separated hybrid. An even number of electrons was relaxed without spin, and then tested for a lower magnetic state in r²SCAN, but in the hybrids only at saddles with a narrow gap. \"HSE06, relaxed\" is no single point, but has each structure converged again in HSE06. At each charge DFT relaxed starting structures about the site, and for a full shell that stayed there a learned potential proposed more. The lowest form at the site was taken, which needn't be the lowest in the cell. Where hops were searched, it then settled, step by step, into any lower minimum that it reaches with its electrons kept, either over less than 0.2 eV or, if that minimum is no hop away, by a way no higher than its lowest hop. Values are for the settled form unless they say otherwise. H was searched throughout one sphere, of radius 3.5 Å about an O, so its forms lie at different places. At +1 it's a hydroxyl. At −1 it was searched as H⁻ on metal, and separately as a hydroxyl beside two electrons that metals trap within 4.2 Å of the H, and a level takes the lower of those in each method unless it says otherwise. That second search mostly began by drawing two metals together as the O between them made way, or by making room for a lone pair on any Sn, Sb or Ge. It had no learned potential, hops or settling, so how fast its form arises is unknown, and charge 0 wasn't started from it. A hop moves an O or H by over 1.5 Å to another site, or changes what an H is bonded to. It keeps any trapped electrons at every minimum and saddle on its way, and in r²SCAN has a barrier back of at least 0.15 eV. Its barrier is r²SCAN's highest saddle over the start, with no zero-point energy or correction for images. Where it has several, those within 0.1 eV of that one were tested too, and some lower ones, as where its prefactor is large. Its rate adds the waiting time over any of them that lengthens the wait by a quarter or more in some method. An untested one may still be the slowest. A rate is along that one way, and counts no time in any minimum but the start. A hop's end may fall further. A single hop may be undone, so these aren't the activation energies of diffusion. Climbing-image nudged elastic bands (NEBs) ran towards the likeliest neighbouring minima. A saddle was sought at each hump, and any that converged was relaxed down both sides, until saddles, or NEBs with no hump, joined the two ends, or a few rounds had run. The lowest hops found are given, with each sort of end in turn. Rates are from harmonic transition-state theory with quantum modes and no thermal expansion, times Skodje and Truhlar's tunnelling factor for a parabolic barrier. A prefactor is one saddle's rate divided by exp(−barrier/kT), so it includes the zero-point energy, which the barrier leaves out. Every method's rate has r²SCAN's prefactor, in which any other mode within 15 cm⁻¹ of zero counts as 15. The modes are the whole cell's, at the lower cutoff. Structures and charges are r²SCAN's. A metal counts as bonded to O and to H within 2.65 and 2.45 Å for In and 2.15 and 1.95 Å for Si. A bond to O is broken or made if it passes that by 0.15 Å on both sides. Coordinates are in Å from the O, the vacant site, the H or the middle of two H.", "film's_making": "The film is modelled by 6 cubic and periodic cells of 152 atoms, with no surface and no hydrogen of their own. They're fully oxidised (In at +3, Si at +4), so no cation dopes them, and they have no carriers. A learned potential cooled each from a melt, at 30 K/ps from 1,900 to 700 K, at no pressure. Its cations began mixed at random, and cells so small can't show whether they would separate. 1 more of this film's cells was dropped for beginning to crystallise. r²SCAN relaxed the cells to zero pressure, though a cube keeps a shear stress, mostly of 1 to 2 GPa, and aged them: it put a vacancy (neutral, and +2) or a proton at each O, or a hydride beside each metal atom, relaxed, undid that and relaxed again, and kept forms that were over 0.04 eV lower with no O–O or metal–metal bond. A wider search can still find lower ones. A sputtered or ALD film isn't made so, and its structure may differ.", "known_errors": "A random sample of defects was repeated, across some tens of amorphous oxides of In or Sn with various other cations. At the same structures, 55 r²SCAN barriers differed in VASP by 0.04 eV (root mean square; 5% of their mean). Against the RPA at the same structures, 227 barriers differed by 14% of their mean in r²SCAN, 8% in HSE06, 7% in DD-PBE0 and 18% in HISS (root mean squares). On average r²SCAN's were 7% lower, and HISS's 7% higher. The following tests are of the same methods in amorphous In–Ga–Zn oxides, and not in this film. At 34 sites r²SCAN's search was repeated with twice the effort and another seed. Of their 50 lowest barriers, 37 stayed within 0.05 eV. The rest moved by a median of 24%, and three several-fold, mostly as the defect began in another form. At the full cutoff and with opposite finite differences, 12 hops' r²SCAN prefactors moved by 0.08 of a decade (root mean square; 20%), but the harmonic approximation itself wasn't tested. Converged again in cells eight times as large, in r²SCAN at the lower cutoff, 61 barriers moved by 0.10 eV (root mean square; 12% of their mean), and most where the defect rearranges the film widely. Nine more had saddles whose filled level lay over r²SCAN's conduction edge or within 0.3 eV of it, and at least four of those ionised. Even with their electrons kept at the defect, the nine fell by 25% on average (17% in HSE06 at those structures), and two by over 75%. ", "lab_check": "Nothing that this method gives for defects in this film has been checked against measurements. Against six measured amorphous oxides with Sn or Mg, HSE06's gaps were on average 31% too narrow, and HISS's and DD-PBE0's 12 and 15% off (root mean squares). What follows is of the same method in oxides of In, Ga and Zn alone. We found no measurement of single hops in a film, or of H⁻'s, so only H⁺'s long-range diffusion was tested. For H⁺ in crystalline In₂O₃, HSE06's diffusivity at 450 °C was 6 times the measured one, within our bar of 30 times, but its activation energy was 44% (0.21 eV) too high, which misses our bar of 25%. In amorphous InGaZnO₄, HSE06's diffusivity (a geometric mean of eight cells) was off from four measured ones by a factor of 12 (from the logarithms' root mean square), within the bar of 30, being about 12 times too low at 100 °C and 19 times too high at 400. Its activation energy was 54% (0.44 eV) over the slope through those four, which misses the bar of 25%, and the other methods' were 46 to 68% over. The search was widened after the first comparison, in which HSE06 had a factor of 14 and 61%. The four are from one study, by way of a later paper's figure, of films rich in H whose ratio we took to be 1:1:1, and don't lie on one line: deuterium's slope up to 200 °C is 0.89 eV, and H's from 300 °C is 1.29. In crystalline ZnO, where we set no bar as measured slopes disagree, HSE06's diffusivity at 300 °C was about 85 times two measured ones, which traps may lower. Models of films' anneals and transistors' drift that were built on like calculations have missed their tests against measurements.", "cell": {"atoms": "In56 Si4 O92", "side_Å": 12.6, "film's_density_g/cm³": 6.66}, "site": "cell 2, site 125, an O that was chosen at random, apart from its cell's others", "charges": [{"charge": "+1", "start": {"hydrogen_is": "a hydroxyl", "hydrogen": [{"nearest_O_Å": 1.012, "next_O_Å": 1.53, "between_those_O_Å": 2.53, "nearest_O's_metals": "In at 2.17 Å (6 O), In at 2.17 Å (6 O), In at 2.19 Å (5 O)", "Bader_charge_e": 0.65}]}, "search": "15 relaxations at neighbouring places, 52 NEBs and 44 saddles", "hops": [{"hop": "the proton moves to another O", "saddles_on_the_way": 1, "H_moves_Å": [1.36], "film's_change": {"furthest_move": "In by 0.60 Å", "move_over_0.5_Å": "1 In and 1 O", "bonds_broken": "2 In–O", "bonds_made": "1 In–O"}, "saddle": {"its_unstable_mode_moves_most": "H", "hydrogen": [{"nearest_O_Å": 1.173, "next_O_Å": 1.26, "between_those_O_Å": 2.34, "nearest_O's_metals": "In at 2.11 Å (5 O), In at 2.13 Å (5 O), In at 2.17 Å (6 O)", "Bader_charge_e": 0.61}], "atoms_within_3.5_Å_of_the_moving_H_xyz": "H 0.00 0.00 0.00; O 0.85 -0.52 0.61; O -1.23 0.11 -0.24; In -0.94 -1.72 0.83; O 0.83 0.81 -1.86; In 1.65 1.19 1.55; In -1.13 0.14 -2.39; O 0.05 2.75 0.66; In -2.07 2.09 0.19; In 2.55 -1.80 0.40; O -1.18 -0.95 2.82; O 2.65 1.98 -0.15; In 0.65 2.93 -1.41; O 2.13 -1.97 -1.64; O -1.46 2.42 -1.77", "imaginary_wavenumber_cm⁻¹": 913}, "end": {"hydrogen_is": "a hydroxyl", "hydrogen": [{"nearest_O_Å": 0.982, "next_O_Å": 1.8, "between_those_O_Å": 2.54, "nearest_O's_metals": "In at 2.20 Å (6 O), In at 2.22 Å (6 O), In at 2.24 Å (6 O)", "Bader_charge_e": 0.6}]}, "end_over_the_start_eV": {"r²SCAN": 0.39, "HSE06": 0.25, "DD-PBE0": 0.25, "HISS": 0.11, "HSE06, relaxed": 0.23}, "barrier_eV": {"r²SCAN": 0.67, "HSE06": 0.64, "DD-PBE0": 0.65, "HISS": 0.63, "HSE06, relaxed": 0.6}, "barrier's_range_across_methods": {"eV": 0.06, "percent_of_their_mean": 10}, "zero-point_change_eV": -0.11, "rates": {"100 °C": {"prefactor_THz": 550.0, "log10_of_the_rate_per_second": {"r²SCAN": 5.7, "HSE06": 6.1, "DD-PBE0": 6.0, "HISS": 6.2, "HSE06, relaxed": 6.6}, "range_in_decades": 0.8, "H's_rate_over_D's": 3.8}, "250 °C": {"prefactor_THz": 200.0, "log10_of_the_rate_per_second": {"r²SCAN": 7.9, "HSE06": 8.1, "DD-PBE0": 8.1, "HISS": 8.2, "HSE06, relaxed": 8.5}, "range_in_decades": 0.6, "H's_rate_over_D's": 2.5}, "400 °C": {"prefactor_THz": 120.0, "log10_of_the_rate_per_second": {"r²SCAN": 9.1, "HSE06": 9.3, "DD-PBE0": 9.3, "HISS": 9.3, "HSE06, relaxed": 9.6}, "range_in_decades": 0.5, "H's_rate_over_D's": 2.1}}}, {"hop": "the proton moves to another O", "saddles_on_the_way": 1, "H_moves_Å": [1.59], "film's_change": {"furthest_move": "In by 0.23 Å"}, "saddle": {"its_unstable_mode_moves_most": "H", "hydrogen": [{"nearest_O_Å": 1.224, "next_O_Å": 1.25, "between_those_O_Å": 2.38, "nearest_O's_metals": "In at 2.12 Å (6 O), In at 2.14 Å (5 O), In at 2.15 Å (5 O)", "Bader_charge_e": 0.61}], "atoms_within_3.5_Å_of_the_moving_H_xyz": "H 0.00 0.00 0.00; O -0.38 0.31 1.12; O 0.62 -0.82 -0.72; In 1.31 -0.96 1.43; O -0.58 1.83 -1.06; In -0.80 -2.16 -1.47; In -2.25 -0.63 1.49; Si 0.67 1.96 -2.11; In 0.19 2.08 2.19; O 2.15 1.35 -1.79; In 2.76 -0.67 -1.41; In -2.55 1.16 -1.55; O 1.28 2.99 0.65; O -3.10 1.09 0.57; O 3.22 -0.67 0.60; O -2.48 -2.25 -0.32; O 1.78 0.61 2.80; O -1.90 -0.64 -2.77; O -1.34 -2.40 2.03", "imaginary_wavenumber_cm⁻¹": 1198}, "end": {"hydrogen_is": "a hydroxyl", "hydrogen": [{"nearest_O_Å": 0.985, "next_O_Å": 1.87, "between_those_O_Å": 2.83, "nearest_O's_metals": "In at 2.17 Å (5 O), In at 2.28 Å (5 O), In at 2.34 Å (5 O)", "Bader_charge_e": 0.61}]}, "end_over_the_start_eV": {"r²SCAN": 0.3, "HSE06": 0.25, "DD-PBE0": 0.25, "HISS": 0.21, "HSE06, relaxed": 0.24}, "barrier_eV": {"r²SCAN": 0.76, "HSE06": 0.77, "DD-PBE0": 0.78, "HISS": 0.84, "HSE06, relaxed": 0.78}, "barrier's_range_across_methods": {"eV": 0.08, "percent_of_their_mean": 10}, "zero-point_change_eV": -0.11, "rates": {"100 °C": {"prefactor_THz": 400.0, "log10_of_the_rate_per_second": {"r²SCAN": 4.3, "HSE06": 4.1, "DD-PBE0": 4.1, "HISS": 3.3, "HSE06, relaxed": 4.1}, "range_in_decades": 1.1, "H's_rate_over_D's": 5.6}, "250 °C": {"prefactor_THz": 98.0, "log10_of_the_rate_per_second": {"r²SCAN": 6.7, "HSE06": 6.5, "DD-PBE0": 6.5, "HISS": 5.9, "HSE06, relaxed": 6.5}, "range_in_decades": 0.8, "H's_rate_over_D's": 3.0}, "400 °C": {"prefactor_THz": 53.0, "log10_of_the_rate_per_second": {"r²SCAN": 8.0, "HSE06": 7.9, "DD-PBE0": 7.9, "HISS": 7.4, "HSE06, relaxed": 7.9}, "range_in_decades": 0.6, "H's_rate_over_D's": 2.3}}}, {"hop": "the proton moves to another O", "saddles_on_the_way": 1, "H_moves_Å": [2.54], "film's_change": {"furthest_move": "O by 0.32 Å"}, "saddle": {"its_unstable_mode_moves_most": "H", "hydrogen": [{"nearest_O_Å": 1.168, "next_O_Å": 1.26, "between_those_O_Å": 2.4, "nearest_O's_metals": "Si at 1.64 Å (4 O), In at 2.16 Å (4 O)", "Bader_charge_e": 0.65}], "atoms_within_3.5_Å_of_the_moving_H_xyz": "H 0.00 0.00 0.00; O 0.73 0.54 0.74; O -0.83 -0.27 -0.90; Si 0.25 -0.15 -2.15; O -0.92 -1.78 1.43; In -1.34 1.95 -0.73; In -0.21 -0.20 2.54; O 1.73 -0.74 -1.83; O 0.37 1.48 -2.24; Si 2.13 1.24 1.22; O -1.83 1.72 1.36; O 0.30 -3.08 -0.89; In 0.73 -2.99 1.18", "imaginary_wavenumber_cm⁻¹": 751}, "end": {"hydrogen_is": "a hydroxyl", "hydrogen": [{"nearest_O_Å": 0.992, "next_O_Å": 1.76, "between_those_O_Å": 2.71, "nearest_O's_metals": "Si at 1.67 Å (4 O), In at 2.29 Å (5 O)", "Bader_charge_e": 0.64}]}, "end_over_the_start_eV": {"r²SCAN": 0.95, "HSE06": 0.92, "DD-PBE0": 0.92, "HISS": 0.9, "HSE06, relaxed": 0.92}, "barrier_eV": {"r²SCAN": 1.4, "HSE06": 1.39, "DD-PBE0": 1.39, "HISS": 1.42, "HSE06, relaxed": 1.39}, "barrier's_range_across_methods": {"eV": 0.04, "percent_of_their_mean": 3}, "zero-point_change_eV": -0.11, "rates": {"100 °C": {"prefactor_THz": 210.0, "log10_of_the_rate_per_second": {"r²SCAN": -4.7, "HSE06": -4.4, "DD-PBE0": -4.5, "HISS": -4.9, "HSE06, relaxed": -4.4}, "range_in_decades": 0.5, "H's_rate_over_D's": 3.6}, "250 °C": {"prefactor_THz": 78.0, "log10_of_the_rate_per_second": {"r²SCAN": 0.4, "HSE06": 0.5, "DD-PBE0": 0.5, "HISS": 0.2, "HSE06, relaxed": 0.5}, "range_in_decades": 0.4, "H's_rate_over_D's": 2.5}, "400 °C": {"prefactor_THz": 48.0, "log10_of_the_rate_per_second": {"r²SCAN": 3.2, "HSE06": 3.3, "DD-PBE0": 3.2, "HISS": 3.0, "HSE06, relaxed": 3.3}, "range_in_decades": 0.3, "H's_rate_over_D's": 2.0}}}]}, {"charge": "−1", "start": {"hydrogen_is": "H on metal", "hydrogen": [{"nearest_O_Å": 2.498, "its_metals": "In at 1.97 Å (5 O), In at 2.00 Å (5 O), In at 2.01 Å (5 O)", "Bader_charge_e": -0.5}]}, "search": "22 relaxations at neighbouring places, 11 NEBs and 20 saddles", "ionising": "It can give electrons to the conduction band, as it becomes a hydroxyl. In r²SCAN the lowest such way found has its top 1.03 eV over the start. That is only an upper bound, and has no rate, since the band lies well over its true edge at this k-point. That way is lower than any hop that was found at this charge, so in r²SCAN it would probably ionise first.", "hops": [{"hop": "H moves among the metals", "saddles_on_the_way": 2, "H_moves_Å": [3.76], "film's_change": {"furthest_move": "O by 0.86 Å", "move_over_0.5_Å": "3 O", "bonds_broken": "3 In–O", "bonds_made": "5 In–O"}, "saddle": {"its_unstable_mode_moves_most": "H", "hydrogen": [{"nearest_O_Å": 2.286, "its_metals": "In at 1.80 Å (4 O), In at 2.39 Å (5 O)", "Bader_charge_e": -0.41}], "atoms_within_3.5_Å_of_the_moving_H_xyz": "H 0.00 0.00 0.00; In 1.30 -1.08 -0.60; O 0.75 2.13 0.37; In -1.49 -1.35 1.30; O -0.53 -2.36 -0.18; O 0.78 0.16 -2.35; In 0.40 1.15 2.24; In -1.48 -0.26 -2.09; O 0.38 -0.97 2.42; O -1.68 0.65 1.94; In 0.35 2.31 -1.76; O -2.91 -0.39 -0.37; O -1.73 1.74 -1.87; O 3.13 -0.10 0.01", "imaginary_wavenumber_cm⁻¹": 129}, "end": {"hydrogen_is": "H on metal", "hydrogen": [{"nearest_O_Å": 2.389, "its_metals": "In at 1.82 Å (5 O), In at 1.92 Å (5 O), In at 2.44 Å (6 O)", "Bader_charge_e": -0.43}]}, "end_over_the_start_eV": {"r²SCAN": 0.5, "HSE06": 0.39, "DD-PBE0": 0.39, "HISS": 0.35, "HSE06, relaxed": 0.39}, "barrier_eV": {"r²SCAN": 1.05, "HSE06": 0.95, "DD-PBE0": 0.95, "HISS": 0.94, "HSE06, relaxed": 0.93}, "barrier's_range_across_methods": {"eV": 0.11, "percent_of_their_mean": 12}, "zero-point_change_eV": 0.0, "rates": {"100 °C": {"prefactor_THz": 1.7, "log10_of_the_rate_per_second": {"r²SCAN": -1.9, "HSE06": -0.6, "DD-PBE0": -0.6, "HISS": -0.5, "HSE06, relaxed": -0.4}, "range_in_decades": 1.5, "H's_rate_over_D's": 1.2}, "250 °C": {"prefactor_THz": 1.7, "log10_of_the_rate_per_second": {"r²SCAN": 2.1, "HSE06": 3.0, "DD-PBE0": 3.1, "HISS": 3.1, "HSE06, relaxed": 3.2}, "range_in_decades": 1.1, "H's_rate_over_D's": 1.1}, "400 °C": {"prefactor_THz": 1.7, "log10_of_the_rate_per_second": {"r²SCAN": 4.4, "HSE06": 5.1, "DD-PBE0": 5.1, "HISS": 5.2, "HSE06, relaxed": 5.2}, "range_in_decades": 0.8, "H's_rate_over_D's": 1.1}}}, {"hop": "H moves among the metals", "saddles_on_the_way": 1, "H_moves_Å": [4.25], "film's_change": {"furthest_move": "O by 0.87 Å", "move_over_0.5_Å": "3 O", "bonds_broken": "2 In–O", "bonds_made": "1 In–O"}, "saddle": {"its_unstable_mode_moves_most": "H", "hydrogen": [{"nearest_O_Å": 2.118, "its_metals": "In at 1.74 Å (5 O), In at 2.41 Å (5 O)", "Bader_charge_e": -0.38}], "atoms_within_3.5_Å_of_the_moving_H_xyz": "H 0.00 0.00 0.00; In -0.64 -1.62 0.11; O -0.80 1.66 -1.04; O 0.55 1.75 1.40; In -1.76 1.47 0.74; In 1.25 1.96 -0.78; O -0.28 -1.07 2.28; O 1.90 0.10 -1.96; O 1.33 -2.46 -0.09; In 1.55 0.16 2.42; O -0.74 -1.88 -2.08; O -2.77 -1.41 -0.24; In 3.05 -1.47 -0.57; In 0.43 -0.66 -3.41", "imaginary_wavenumber_cm⁻¹": 254}, "end": {"hydrogen_is": "H on metal", "hydrogen": [{"nearest_O_Å": 2.002, "its_metals": "In at 1.77 Å (5 O), In at 1.94 Å (5 O)", "Bader_charge_e": -0.34}]}, "end_over_the_start_eV": {"r²SCAN": 0.62, "HSE06": 0.52, "DD-PBE0": 0.53, "HISS": 0.5, "HSE06, relaxed": 0.46}, "barrier_eV": {"r²SCAN": 1.2, "HSE06": 1.14, "DD-PBE0": 1.15, "HISS": 1.19, "HSE06, relaxed": 1.16}, "barrier's_range_across_methods": {"eV": 0.05, "percent_of_their_mean": 4}, "zero-point_change_eV": -0.02, "rates": {"100 °C": {"prefactor_THz": 10.0, "log10_of_the_rate_per_second": {"r²SCAN": -3.1, "HSE06": -2.5, "DD-PBE0": -2.5, "HISS": -3.0, "HSE06, relaxed": -2.6}, "range_in_decades": 0.7, "H's_rate_over_D's": 1.4}, "250 °C": {"prefactor_THz": 9.8, "log10_of_the_rate_per_second": {"r²SCAN": 1.5, "HSE06": 2.0, "DD-PBE0": 1.9, "HISS": 1.5, "HSE06, relaxed": 1.9}, "range_in_decades": 0.5, "H's_rate_over_D's": 1.3}, "400 °C": {"prefactor_THz": 9.8, "log10_of_the_rate_per_second": {"r²SCAN": 4.0, "HSE06": 4.4, "DD-PBE0": 4.4, "HISS": 4.1, "HSE06, relaxed": 4.3}, "range_in_decades": 0.4, "H's_rate_over_D's": 1.2}}}]}], "note_on_the_runs": "A run of rough relaxations has up to four, with the time of all and the steps of the longest.", "run_times": ["rough r²SCAN relaxations of a search, in our DFT code, 10 runs (153 atoms): 257 to 2,334 s each on 4 vCPUs (AMD EPYC, Intel Xeon).", "rough r²SCAN bands, with their saddles and descents, in our DFT code, 63 runs (153 atoms): 196 to 4,673 s each on 4 vCPUs (AMD EPYC, Intel Xeon).", "r²SCAN saddle search and single point, in our DFT code, 6 runs (153 atoms): 285 to 1,019 s each on 8 vCPUs (Intel Xeon).", "single points in HSE06, DD-PBE0, HISS, with the search for lower states, in our DFT code, 10 runs (153 atoms): 38 to 55 s each on one H100.", "HSE06 saddle search and single point, in our DFT code, 5 runs (153 atoms): 29 to 42 s each on one H100.", "r²SCAN relaxation and single point, in our DFT code, 5 runs (153 atoms): 350 to 683 s each on 8 vCPUs (Intel Xeon).", "HSE06 relaxation and single point, in our DFT code, 5 runs (153 atoms): 20 to 29 s each on one H100.", "the whole cell's rough r²SCAN force constants, by finite differences, in our DFT code, 7 runs (153 atoms): 141 to 182 s each on one H100."]}